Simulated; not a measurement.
{"molecule": "IrCp(CO)(CNMe)", "what": "How carbonyl(cyclopentadienyl)(methyl isocyanide)iridium ionises, takes up an electron and breaks into ions, in the gas", "formula": "C8H8IrNO", "ligands": {"Cp": "cyclopentadienyl", "CO": "carbonyl", "CNMe": "methyl isocyanide"}, "about": "Each species is calculated as one molecule in vacuum, in its lowest form found. Molecules are chosen to fill series, and some have never been made.", "series": ["The ions of MCp(CO)(CNMe), in the gas", "The ions of IrCp(CO)L (L neutral), in the gas", "Ions by the loss of Cp from MCp(CO)(CNMe), in the gas", "Ions by the loss of Cp from IrCp(CO)L (L neutral), in the gas", "Ions by the loss of CO from MCp(CO)(CNMe), in the gas", "Ions by the loss of CO from IrCp(CO)L (L neutral), in the gas", "Ions by the loss of CNMe from MCp(CO)(CNMe), in the gas", "Ions by the loss of L from IrCp(CO)L (L neutral), in the gas"], "method": {"program": "PySCF 2.15.1, with density fitting. Our own code converges most of its orbitals, by direct minimisation, moves the atoms, and does some of its sums in a faster order.", "structures": "Relaxed in ωB97X-D3(BJ) and def2-TZVP (def2-SVP on C and H past 12 atoms), with core potentials beyond Kr, and with diffuse s and p functions for an anion. Differences of its forces gave the harmonic vibrations. Hirshfeld's charges and spins rest on spherical, spin-restricted Hartree–Fock atoms in their ground configurations, with fractional fillings.", "search": "A neutral's shapes, conformers and spins were searched with the learned potential OrbMol-v2, and then with DFT. Each ion was relaxed in its likely spins, first in def2-SVP, from the neutral's structure, from forms that the potential proposed and, with up to 8 atoms, from stretched and bent ones. It's the lowest form that any start reached, even if its bonds changed. Other isomers weren't searched for, and may lie lower.", "energies": "Differences of single points on those structures, with all electrons and scalar relativity (X2C), in x2c-TZVPPall with diffuse s, p and d functions (on H, x2c-TZVPall with a diffuse s). Each electronic state is the lowest found in ωB97X-D3(BJ), and the other methods start from it. Open shells are unrestricted, and so is a singlet where that was found to lower it. The main method is ωB97M-V, whose VV10 term is added after convergence, and B2GP-PLYP is a double hybrid. Each species has the spin that is lowest in ωB97M-V, unless all three other functionals put another lower. PBE0, and r²SCAN more so, tend to spread a hole or an extra electron too widely, which makes such ions too stable. An anion counts only if it holds its electron, in ωB97M-V and at its own structure, since the energy of one that doesn't depends on the basis.", "shared_terms": "Every method's value includes the same spin–orbit shift, from two-component X2C with Boettger's screening, in a split-valence basis, with 30% exact and 70% non-collinear Slater exchange, whose spin part is scaled where a transition metal's spin would otherwise change. In tests that scaling itself lowered a state by up to 0.14 eV (2% of an ionisation energy), and which states had it isn't recorded. The shift can also miss much of a degenerate level's lowering, which matters most in small radicals of heavy metals. Adiabatic values and thresholds are for 0 K, with the same unscaled zero-point energies. Vertical ones have none. An affinity is positive where the anion lies below the neutral.", "neutrals_whose_search_was_refined_in_PBE0-D3(BJ)_in_dft": ["IrCp(CO)(CNMe)", "Cp", "IrCp(CNMe)", "CO", "IrCp(CO)", "CNMe"]}, "checks_against_measurements": ["On 24 measured vertical ionisation energies of transition metals' compounds (d⁰ and d¹⁰ halides and oxides, metallocenes and two carbonyls), ωB97M-V is off by a mean of 0.22 eV (2.3%), which passes the limit of 5% that was set beforehand, as do its trends. It had no case like this one, so this counts as unchecked.", "On 23 measured adiabatic ionisation energies of transition metals' compounds (small oxides, carbonyls, Cp compounds and three monofluorides), ωB97M-V is off by a mean of 0.22 eV (2.9%), which passes the limit of 5% that was set beforehand, as do its trends. It had no case like this one, so this counts as unchecked.", "On 36 measured adiabatic electron affinities of transition metals' compounds (mostly oxides and carbonyls, with only two halides), ωB97M-V is off by a mean of 0.20 eV (9.8%), which passes the limit of 12% that was set beforehand, as do its trends. It had no case like this one, so this counts as unchecked.", "On 14 measured vertical detachment energies (two thirds of them of metal halides' closed-shell anions), ωB97M-V is off by a mean of 0.13 eV (2.7%), but that is too few to judge. It gave no value for 1 more. Its mean signed error is -2.0%, and its largest is 0.22 eV. Its differences between related molecules are 17% off, and 5 of the 5 that are clearly not zero have the right sign. The other methods' mean errors are PBE0-D3(BJ) 11.1% on 14, r²SCAN-D4 15.0% on 14, B2GP-PLYP-D3(BJ) 5.4% on 14, CCSD(T) 1.2% on 14.", "On 16 measured thresholds of dissociative ionisation (of halomethanes, three hydrides and three carbonyls), ωB97M-V is off by a mean of 0.25 eV (2.1%), which passes the limit of 3% that was set beforehand, as do its trends. It had no case like this one, so this counts as unchecked.", "Vertical affinities and the other thresholds have no check of their own."], "check_of_the_search": "120 of these molecules, of up to 25 atoms, were drawn at random and calculated again from other starts, with twice the search. Of 63 main-group ones, 59 kept their ionisation energies and adiabatic affinity within 0.05 eV (about 0.5% of an ionisation energy), and in 1 a value changed by over 0.2 eV or only one search found the ion. Of 57 with a transition metal, 54 kept their ionisation energies and adiabatic affinity within 0.05 eV (about 0.5% of an ionisation energy), and in none a value changed by over 0.2 eV or only one search found the ion.", "check_in_a_second_code": "Psi4 1.11 repeated ωB97M-V's single points for 56 small molecules drawn at random, from its own first guess and with no search for the electronic state. Of 99 adiabatic ionisation energies and affinities, 88 agree within 0.02 eV (about 0.2% of an ionisation energy, or 1% of an affinity), and 9 differ by over 0.1 eV. In 8 of those Psi4's total energies are the higher, as they would be if it stopped in a higher state. The median difference is 0.3 meV. ", "doubts": ["Some of these results are doubtful; see the notes after them."], "ionisation": {"vertical_ionisation_energy": {"eV": {"ωB97M-V": 6.74, "PBE0-D3(BJ)": 6.72, "r²SCAN-D4": 6.7, "B2GP-PLYP-D3(BJ)": 6.82}, "agreement": "They agree on its sign, and span 0.12 eV (2% of ωB97M-V's).", "of_which_eV": {"spin–orbit": -0.04}}, "adiabatic_ionisation_energy": {"eV": {"ωB97M-V": 6.45, "PBE0-D3(BJ)": 6.55, "r²SCAN-D4": 6.6, "B2GP-PLYP-D3(BJ)": 6.67}, "agreement": "They agree on its sign, and span 0.22 eV (3% of ωB97M-V's).", "of_which_eV": {"zero-point": 0.02, "spin–orbit": -0.04}}, "the_ion's_relaxation_from_the_neutral's_structure_in_ωB97M-V_eV": -0.31, "the_orbital_that_is_emptied_in_ωB97M-V": {"percent_on": {"C 2p": 49, "Ir 5d": 33, "N 2p": 8, "O 2p": 6}, "rms_radius_Å": 2.2, "without_that_electron_it_is_a": "doublet"}}, "attachment": {"adiabatic_electron_affinity": {"eV": {"ωB97M-V": -0.17, "PBE0-D3(BJ)": -0.05, "r²SCAN-D4": 0.16, "B2GP-PLYP-D3(BJ)": -0.1}, "agreement": "They disagree on its sign, and span 0.33 eV (194% of ωB97M-V's).", "of_which_eV": {"zero-point": 0.09, "spin–orbit": -0.02}}, "anion's_vertical_detachment_energy": {"eV": {"ωB97M-V": 1.08, "PBE0-D3(BJ)": 1.22, "r²SCAN-D4": 1.28, "B2GP-PLYP-D3(BJ)": 1.07}, "agreement": "They agree on its sign, and span 0.21 eV (19% of ωB97M-V's).", "of_which_eV": {"spin–orbit": -0.01}}, "the_extra_electron's_orbital_in_the_relaxed_anion_in_ωB97M-V": {"percent_on": {"C 2p": 58, "Ir 5d": 18, "N 2p": 9, "C 2s": 7}, "rms_radius_Å": 2.2, "without_that_electron_it_is_a": "singlet"}, "notes": ["At the neutral's structure, IrCp(CO)(CNMe)⁻ isn't bound in these calculations, so no vertical affinity is given.", "In ωB97M-V the anion lies above the neutral and a free electron, so it's at best metastable.", "With its dipole of 3.9 D in ωB97M-V, the neutral may hold an electron very weakly at its own structure, farther out than these bases reach."]}, "breaking": {"a_threshold_is": "The least energy that an electron has to bring, for two parts at rest in their lowest forms. An ion can appear later than that, since no barrier or rate of breaking is calculated, and attachment happens only at the molecule's resonances, which aren't calculated either. A negative threshold means that the step gives out energy. To break a bond into neutrals or an ion pair, an electron usually has to excite the molecule first, which can take several eV more than the energy given. Only the breaks that are listed were calculated, and another, such as one within a ligand or the loss of H2 or HX, may need less.", "breaks": [{"parts": [{"species": "Ir(CO)(CNMe)", "name": "carbonyl(methyl isocyanide)iridium", "spins": {"Ir(CO)(CNMe)": "doublet", "Ir(CO)(CNMe)⁺": "singlet", "Ir(CO)(CNMe)⁻": "singlet"}, "in_ωB97M-V_eV": {"adiabatic ionisation energy": 7.51, "adiabatic electron affinity": 1.05}}, {"species": "Cp", "name": "cyclopentadienyl radical", "spins": {"Cp": "doublet", "Cp⁺": "triplet", "Cp⁻": "singlet"}, "in_ωB97M-V_eV": {"adiabatic ionisation energy": 8.32, "adiabatic electron affinity": 1.78}}], "thresholds": [{"bond dissociation energy at 0 K": "IrCp(CO)(CNMe) → Ir(CO)(CNMe) + Cp", "eV": {"ωB97M-V": 3.76, "PBE0-D3(BJ)": 3.85, "r²SCAN-D4": 3.79, "B2GP-PLYP-D3(BJ)": 4.1}, "agreement": "They agree on its sign, and span 0.34 eV (9% of ωB97M-V's).", "of_which_eV": {"zero-point": -0.2, "spin–orbit": -0.23}}, {"dissociative ionisation": "e⁻ + IrCp(CO)(CNMe) → Ir(CO)(CNMe)⁺ + Cp + 2 e⁻", "eV": {"ωB97M-V": 11.27, "PBE0-D3(BJ)": 11.32, "r²SCAN-D4": 11.31, "B2GP-PLYP-D3(BJ)": 11.64}, "agreement": "They agree on its sign, and span 0.37 eV (3% of ωB97M-V's).", "of_which_eV": {"zero-point": -0.16, "spin–orbit": 0.03}, "dissociation_energy_of_IrCp(CO)(CNMe)⁺_into_these_in_ωB97M-V_eV": 4.81}, {"dissociative ionisation": "e⁻ + IrCp(CO)(CNMe) → Ir(CO)(CNMe) + Cp⁺ + 2 e⁻", "eV": {"ωB97M-V": 12.07, "PBE0-D3(BJ)": 12.1, "r²SCAN-D4": 11.99, "B2GP-PLYP-D3(BJ)": 12.29}, "agreement": "They agree on its sign, and span 0.30 eV (2% of ωB97M-V's).", "of_which_eV": {"zero-point": -0.12, "spin–orbit": -0.23}, "dissociation_energy_of_IrCp(CO)(CNMe)⁺_into_these_in_ωB97M-V_eV": 5.62}, {"dissociative attachment": "e⁻ + IrCp(CO)(CNMe) → Ir(CO)(CNMe)⁻ + Cp", "eV": {"ωB97M-V": 2.71, "PBE0-D3(BJ)": 2.39, "r²SCAN-D4": 2.06, "B2GP-PLYP-D3(BJ)": 2.32}, "agreement": "They agree on its sign, and span 0.65 eV (24% of ωB97M-V's).", "of_which_eV": {"zero-point": -0.22, "spin–orbit": 0.04}, "dissociation_energy_of_IrCp(CO)(CNMe)⁻_into_these_in_ωB97M-V_eV": 2.53}, {"dissociative attachment": "e⁻ + IrCp(CO)(CNMe) → Ir(CO)(CNMe) + Cp⁻", "eV": {"ωB97M-V": 1.97, "PBE0-D3(BJ)": 2.12, "r²SCAN-D4": 2.1, "B2GP-PLYP-D3(BJ)": 2.26}, "agreement": "They agree on its sign, and span 0.29 eV (15% of ωB97M-V's).", "of_which_eV": {"zero-point": -0.19, "spin–orbit": -0.23}, "dissociation_energy_of_IrCp(CO)(CNMe)⁻_into_these_in_ωB97M-V_eV": 1.8}, {"ion pair": "e⁻ + IrCp(CO)(CNMe) → Ir(CO)(CNMe)⁺ + Cp⁻ + e⁻", "eV": {"ωB97M-V": 9.48, "PBE0-D3(BJ)": 9.58, "r²SCAN-D4": 9.62, "B2GP-PLYP-D3(BJ)": 9.8}, "agreement": "They agree on its sign, and span 0.32 eV (3% of ωB97M-V's).", "of_which_eV": {"zero-point": -0.16, "spin–orbit": 0.03}}]}, {"parts": [{"species": "IrCp(CNMe)", "name": "(cyclopentadienyl)(methyl isocyanide)iridium", "spins": {"IrCp(CNMe)": "triplet", "IrCp(CNMe)⁺": "doublet", "IrCp(CNMe)⁻": "doublet"}, "in_ωB97M-V_eV": {"adiabatic ionisation energy": 5.96, "adiabatic electron affinity": 1.28}}, {"species": "CO", "name": "carbon monoxide", "spins": {"CO": "singlet", "CO⁺": "doublet"}, "in_ωB97M-V_eV": {"adiabatic ionisation energy": 14.21}, "notes": ["No form of CO⁻ was found that holds its electron and lies less than 1 eV above CO, in ωB97X-D3(BJ) and without zero-point energy."]}], "thresholds": [{"bond dissociation energy at 0 K": "IrCp(CO)(CNMe) → IrCp(CNMe) + CO", "eV": {"ωB97M-V": 2.82, "PBE0-D3(BJ)": 3.13, "r²SCAN-D4": 3.17, "B2GP-PLYP-D3(BJ)": 3.29}, "agreement": "They agree on its sign, and span 0.47 eV (17% of ωB97M-V's).", "of_which_eV": {"zero-point": -0.13, "spin–orbit": -0.07}}, {"dissociative ionisation": "e⁻ + IrCp(CO)(CNMe) → IrCp(CNMe)⁺ + CO + 2 e⁻", "eV": {"ωB97M-V": 8.78, "PBE0-D3(BJ)": 9.15, "r²SCAN-D4": 9.33, "B2GP-PLYP-D3(BJ)": 9.26}, "agreement": "They agree on its sign, and span 0.55 eV (6% of ωB97M-V's).", "of_which_eV": {"zero-point": -0.1, "spin–orbit": -0.09}, "dissociation_energy_of_IrCp(CO)(CNMe)⁺_into_these_in_ωB97M-V_eV": 2.33}, {"dissociative ionisation": "e⁻ + IrCp(CO)(CNMe) → IrCp(CNMe) + CO⁺ + 2 e⁻", "eV": {"ωB97M-V": 17.04, "PBE0-D3(BJ)": 17.11, "r²SCAN-D4": 17.0, "B2GP-PLYP-D3(BJ)": 17.31}, "agreement": "They agree on its sign, and span 0.31 eV (2% of ωB97M-V's).", "of_which_eV": {"zero-point": -0.12, "spin–orbit": -0.07}, "dissociation_energy_of_IrCp(CO)(CNMe)⁺_into_these_in_ωB97M-V_eV": 10.59}, {"dissociative attachment": "e⁻ + IrCp(CO)(CNMe) → IrCp(CNMe)⁻ + CO", "eV": {"ωB97M-V": 1.54, "PBE0-D3(BJ)": 1.79, "r²SCAN-D4": 1.71, "B2GP-PLYP-D3(BJ)": 1.7}, "agreement": "They agree on its sign, and span 0.25 eV (16% of ωB97M-V's).", "of_which_eV": {"zero-point": -0.18, "spin–orbit": -0.03}, "dissociation_energy_of_IrCp(CO)(CNMe)⁻_into_these_in_ωB97M-V_eV": 1.37}, {"ion pair": "e⁻ + IrCp(CO)(CNMe) → IrCp(CNMe)⁻ + CO⁺ + e⁻", "eV": {"ωB97M-V": 15.75, "PBE0-D3(BJ)": 15.77, "r²SCAN-D4": 15.54, "B2GP-PLYP-D3(BJ)": 15.73}, "agreement": "They agree on its sign, and span 0.23 eV (1% of ωB97M-V's).", "of_which_eV": {"zero-point": -0.18, "spin–orbit": -0.03}}]}, {"parts": [{"species": "IrCp(CO)", "name": "carbonyl(cyclopentadienyl)iridium", "spins": {"IrCp(CO)": "triplet", "IrCp(CO)⁺": "doublet", "IrCp(CO)⁻": "doublet"}, "in_ωB97M-V_eV": {"adiabatic ionisation energy": 6.87, "adiabatic electron affinity": 1.53}}, {"species": "CNMe", "name": "methyl isocyanide", "spins": {"CNMe": "singlet", "CNMe⁺": "doublet", "CNMe⁻": "doublet"}, "in_ωB97M-V_eV": {"adiabatic ionisation energy": 11.43, "adiabatic electron affinity, to CNMe⁻ (as loosely held pieces)": -0.23}, "notes": ["CNMe⁻ has 1 stretched or broken N–C bond (3.40 Å). Without the long bond, its pieces are CN (Hirshfeld charge -0.92) and CH3 (Hirshfeld charge -0.08).", "In the search's def2-SVP, the lowest form with the neutral's bonds is a doublet 0.9 eV higher, which may not be a minimum."]}], "thresholds": [{"bond dissociation energy at 0 K": "IrCp(CO)(CNMe) → IrCp(CO) + CNMe", "eV": {"ωB97M-V": 2.86, "PBE0-D3(BJ)": 3.12, "r²SCAN-D4": 3.09, "B2GP-PLYP-D3(BJ)": 3.3}, "agreement": "They agree on its sign, and span 0.44 eV (15% of ωB97M-V's).", "of_which_eV": {"zero-point": -0.09, "spin–orbit": -0.05}}, {"dissociative ionisation": "e⁻ + IrCp(CO)(CNMe) → IrCp(CO)⁺ + CNMe + 2 e⁻", "eV": {"ωB97M-V": 9.73, "PBE0-D3(BJ)": 10.05, "r²SCAN-D4": 10.17, "B2GP-PLYP-D3(BJ)": 10.19}, "agreement": "They agree on its sign, and span 0.46 eV (5% of ωB97M-V's).", "of_which_eV": {"zero-point": -0.08, "spin–orbit": -0.05}, "dissociation_energy_of_IrCp(CO)(CNMe)⁺_into_these_in_ωB97M-V_eV": 3.28}, {"dissociative ionisation": "e⁻ + IrCp(CO)(CNMe) → IrCp(CO) + CNMe⁺ + 2 e⁻", "eV": {"ωB97M-V": 14.29, "PBE0-D3(BJ)": 14.3, "r²SCAN-D4": 14.15, "B2GP-PLYP-D3(BJ)": 14.57}, "agreement": "They agree on its sign, and span 0.42 eV (3% of ωB97M-V's).", "of_which_eV": {"zero-point": -0.09, "spin–orbit": -0.05}, "dissociation_energy_of_IrCp(CO)(CNMe)⁺_into_these_in_ωB97M-V_eV": 7.84}, {"dissociative attachment": "e⁻ + IrCp(CO)(CNMe) → IrCp(CO)⁻ + CNMe", "eV": {"ωB97M-V": 1.32, "PBE0-D3(BJ)": 1.55, "r²SCAN-D4": 1.48, "B2GP-PLYP-D3(BJ)": 1.48}, "agreement": "They agree on its sign, and span 0.23 eV (17% of ωB97M-V's).", "of_which_eV": {"zero-point": -0.15, "spin–orbit": -0.02}, "dissociation_energy_of_IrCp(CO)(CNMe)⁻_into_these_in_ωB97M-V_eV": 1.15}, {"dissociative attachment": "e⁻ + IrCp(CO)(CNMe) → IrCp(CO) + CNMe⁻ (as loosely held pieces)", "eV": {"ωB97M-V": 3.09, "PBE0-D3(BJ)": 3.43, "r²SCAN-D4": 3.18, "B2GP-PLYP-D3(BJ)": 3.47}, "agreement": "They agree on its sign, and span 0.38 eV (12% of ωB97M-V's).", "of_which_eV": {"zero-point": -0.34, "spin–orbit": -0.05}, "dissociation_energy_of_IrCp(CO)(CNMe)⁻_into_these_in_ωB97M-V_eV": 2.92}, {"ion pair": "e⁻ + IrCp(CO)(CNMe) → IrCp(CO)⁺ + CNMe⁻ (as loosely held pieces) + e⁻", "eV": {"ωB97M-V": 9.96, "PBE0-D3(BJ)": 10.37, "r²SCAN-D4": 10.26, "B2GP-PLYP-D3(BJ)": 10.36}, "agreement": "They agree on its sign, and span 0.41 eV (4% of ωB97M-V's).", "of_which_eV": {"zero-point": -0.33, "spin–orbit": -0.05}}]}], "notes": ["In ωB97M-V the lowest dissociative ionisation here is e⁻ + IrCp(CO)(CNMe) → IrCp(CNMe)⁺ + CO + 2 e⁻, at 8.78 eV. It's the lowest in the other methods too.", "In ωB97M-V the lowest dissociative attachment here is e⁻ + IrCp(CO)(CNMe) → IrCp(CO)⁻ + CNMe, at 1.32 eV. It's the lowest in the other methods too."]}, "structures": [{"species": "IrCp(CO)(CNMe)", "spin": "singlet", "in_ωB97X-D3(BJ)": {"parts": [{"part": "Ir", "count": 1, "Hirshfeld_charge_e": 0.01}, {"part": "Cp", "count": 1, "distances_Å": {"Ir–C": [2.236, 2.265, 2.292, 2.294, 2.295]}, "Hirshfeld_charge_e": -0.02}, {"part": "CO", "count": 1, "distances_Å": {"Ir–C": 1.841}, "Hirshfeld_charge_e": -0.1}, {"part": "CNMe", "count": 1, "distances_Å": {"Ir–C": 1.897}, "Hirshfeld_charge_e": 0.11}], "angles_degrees": {"C–Ir–C": [88], "C–Ir–Cp": [134, 138]}, "zero_point_energy_eV": 3.858, "atoms_Å": "Ir 0.000 0.000 0.000; C -1.020 0.136 2.048; C 0.389 0.212 2.221; C 0.870 1.415 1.583; C -0.237 2.061 0.981; C -1.399 1.245 1.222; H -1.681 -0.634 2.441; H 1.001 -0.491 2.785; H 1.901 1.764 1.575; H -0.214 2.994 0.422; H -2.414 1.480 0.903; C -0.861 -0.285 -1.603; O -1.405 -0.464 -2.606; C 1.378 -1.158 -0.599; N 2.225 -1.890 -0.938; C 3.351 -2.554 -1.488; H 3.017 -3.361 -2.157; H 3.973 -1.848 -2.059; H 3.955 -2.995 -0.681"}}, {"species": "IrCp(CO)(CNMe)⁺", "spin": "doublet", "⟨S²⟩_in_ωB97M-V": 0.75, "starts_relaxed": {"by the learned potential": 36, "by DFT": 3}, "in_ωB97X-D3(BJ)": {"parts": [{"part": "Ir", "count": 1, "Hirshfeld_charge_e": 0.19, "Hirshfeld_spin": 0.55}, {"part": "Cp", "count": 1, "distances_Å": {"Ir–C": [2.209, 2.21, 2.221, 2.229, 2.249]}, "Hirshfeld_charge_e": 0.38, "Hirshfeld_spin": 0.27}, {"part": "CO", "count": 1, "distances_Å": {"Ir–C": 1.911}, "Hirshfeld_charge_e": 0.11, "Hirshfeld_spin": 0.1}, {"part": "CNMe", "count": 1, "distances_Å": {"Ir–C": 1.976}, "Hirshfeld_charge_e": 0.33, "Hirshfeld_spin": 0.08}], "angles_degrees": {"C–Ir–C": [94], "C–Ir–Cp": [131, 132]}, "zero_point_energy_eV": 3.882, "atoms_Å": "Ir 0.000 0.000 0.000; C -0.856 0.145 2.075; C 0.566 0.293 2.115; C 0.915 1.486 1.386; C -0.286 2.033 0.849; C -1.381 1.188 1.251; H -1.431 -0.658 2.535; H 1.258 -0.346 2.662; H 1.918 1.892 1.257; H -0.361 2.931 0.236; H -2.433 1.351 1.019; C -0.800 0.137 -1.731; O -1.291 0.272 -2.744; C 1.503 -1.108 -0.647; N 2.394 -1.746 -1.005; C 3.491 -2.539 -1.463; H 3.098 -3.405 -2.013; H 4.119 -1.929 -2.126; H 4.075 -2.877 -0.597"}}, {"species": "IrCp(CO)(CNMe)⁻", "spin": "doublet", "⟨S²⟩_in_ωB97M-V": 0.76, "starts_relaxed": {"by the learned potential": 32, "by DFT": 3}, "in_ωB97X-D3(BJ)": {"parts": [{"part": "Ir", "count": 1, "Hirshfeld_charge_e": 0.02, "Hirshfeld_spin": 0.2}, {"part": "Cp", "count": 1, "distances_Å": {"Ir–C": [2.34, 2.35, 2.358, 2.377, 2.39]}, "Hirshfeld_charge_e": -0.35, "Hirshfeld_spin": 0.12}, {"part": "CO", "count": 1, "distances_Å": {"Ir–C": 1.797}, "Hirshfeld_charge_e": -0.25, "Hirshfeld_spin": 0.01}, {"part": "CNMe", "count": 1, "distances_Å": {"Ir–C": 1.955}, "Hirshfeld_charge_e": -0.41, "Hirshfeld_spin": 0.67}], "angles_degrees": {"C–Ir–C": [91], "C–Ir–Cp": [126, 143]}, "zero_point_energy_eV": 3.766, "atoms_Å": "Ir 0.000 0.000 0.000; C 0.427 1.973 1.219; C -0.946 1.978 0.818; C -1.617 0.905 1.490; C -0.659 0.222 2.286; C 0.607 0.867 2.098; H 1.197 2.673 0.897; H -1.410 2.695 0.140; H -2.673 0.652 1.398; H -0.840 -0.667 2.890; H 1.547 0.564 2.558; C -0.297 -0.208 -1.760; O -0.483 -0.347 -2.911; C 1.116 -1.604 0.042; N 1.903 -2.357 -0.549; C 2.384 -2.106 -1.907; H 1.765 -2.653 -2.639; H 2.344 -1.031 -2.162; H 3.423 -2.464 -2.009"}}], "notes_on_the_results": {"doubts": ["ωB97M-V lies 0.37 eV outside the other functionals' range for e⁻ + IrCp(CO)(CNMe) → IrCp(CNMe)⁺ + CO + 2 e⁻ (and over 0.3 eV for 3 more thresholds), so the main value is unsure. In smaller compounds of transition metals where it did so, CCSD(T) usually lay towards the others.", "The triplet of Ir(CO)(CNMe)⁺ lies too close to its singlet to be sure of its spin.", "The methods disagree on the spin of IrCp(CNMe): the singlet is lower in B2GP-PLYP-D3(BJ), by up to 0.11 eV. The relaxed IrCp(CNMe) is taken as the triplet in every method.", "The singlet of IrCp(CO) lies too close to its triplet to be sure of its spin."]}, "run_times": ["ωB97X-D3(BJ) relaxations of a neutral species, with its vibrations, and its single points in four functionals and with spin–orbit coupling, and its ions at that structure, its Hartree–Fock orbitals and its dipole in small fields, in PySCF (19 atoms): 1,014 s on 16 vCPUs (Intel Xeon).", "search over the ions' shapes, conformers and spins, with the learned potential OrbMol-v2, 6 runs (6 to 19 atoms): 18 to 174 s each on 4 vCPUs (AMD EPYC, Intel Xeon).", "ωB97X-D3(BJ) relaxations of a cation, with its vibrations, and its single points in four functionals and with spin–orbit coupling, in PySCF (19 atoms): 1,716 s on 16 vCPUs (Intel Xeon).", "ωB97X-D3(BJ) relaxations of an anion, with its vibrations, and its single points in four functionals and with spin–orbit coupling, in PySCF (19 atoms): 1,970 s on 16 vCPUs (AMD EPYC).", "search over shapes, conformers and spins, with the learned potential OrbMol-v2 (9 atoms): 27 s on 4 vCPUs (AMD EPYC).", "ωB97X-D3(BJ) relaxations of a neutral species, with its vibrations, and its single points in four functionals and with spin–orbit coupling, and its ions at that structure, its Hartree–Fock orbitals and its dipole in small fields, in PySCF, 3 runs (9 to 17 atoms): 1,290 to 2,103 s each on 8 vCPUs (AMD EPYC).", "ωB97X-D3(BJ) relaxations of a cation, with its vibrations, and its single points in four functionals and with spin–orbit coupling, in PySCF, 3 runs (9 to 17 atoms): 637 to 1,413 s each on 8 vCPUs (AMD EPYC, Intel Xeon).", "ωB97X-D3(BJ) relaxations of an anion, with its vibrations, and its single points in four functionals and with spin–orbit coupling, in PySCF, 3 runs (9 to 17 atoms): 905 to 2,220 s each on 8 vCPUs (AMD EPYC, Intel Xeon).", "ωB97X-D3(BJ) relaxations of a neutral species, with its vibrations, and its single points in four functionals and with spin–orbit coupling, and its ions at that structure, its Hartree–Fock orbitals and its dipole in small fields, in PySCF, 3 runs (2 to 10 atoms): 21 to 519 s each on 4 vCPUs (AMD EPYC).", "ωB97X-D3(BJ) relaxations of a cation, with its vibrations, and its single points in four functionals and with spin–orbit coupling, in PySCF, 3 runs (2 to 10 atoms): 26 to 537 s each on 4 vCPUs (AMD EPYC).", "ωB97X-D3(BJ) relaxations of an anion, with its vibrations, and its single points in four functionals and with spin–orbit coupling, in PySCF, 2 runs (6 to 10 atoms): 338 to 441 s each on 4 vCPUs (AMD EPYC).", "ωB97X-D3(BJ) relaxations of an anion, in PySCF (2 atoms): 14 s on 4 vCPUs (AMD EPYC)."]}